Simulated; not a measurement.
{"formula": "RbDyGeBr6", "space_group": "P312", "property": "relaxed structure and formation energy", "method": {"name": "r²SCAN+rVV10", "program": "our DFT code"}, "notes": ["A learned potential took the relaxation's first steps, and DFT finished it. No distortion of lower symmetry was looked for, except any that an order of spins or orbitals brings, so the crystal may be unstable against one.", "The hull is built from a list of measured and predicted phases of these elements, in the same method. Most of those were relaxed by a learned potential and then loosely by DFT, which in a few left the potential's cell as it was.", "Our list of phases has no other structure of this formula, so none was compared.", "Dy is calculated as trivalent, with its 4f electrons held in the core, so their moment and levels are left out. Its PAW file is pslibrary's, regenerated with an added f projector that was set by agreement with VASP.", "Holding 4f in the core leaves false steps in formation energy from one lanthanide to the next. The energy above the hull mostly cancels these steps. A frozen 4f shell overstates the lanthanides' contraction. In our r²SCAN tests against measured cells, insulators' volumes were typically 2% too large with Pr or Nd and 1 to 2% too small with Dy to Tm, against 0.5% too large with Y, La or Lu.", "The gap in r²SCAN+rVV10 is usually too narrow, but the 4f levels that are left out, above all Pr's and Tb's, can really lie inside a wide gap, and make the real one narrower still."], "values": {"formation_energy_eV_per_atom": -1.582, "energy_above_hull_meV_per_atom": 27, "band_gap_eV": 3.77, "gap_is_direct": true, "least_direct_gap_eV": 3.77, "density_g_per_cm3": 4.07, "volume_Å3_per_atom": 36.29, "magnetic_order_without_4f_moments": "none", "dimensions_of_bonding": 3, "is_polar": false, "nearest_neighbours_Å": {"Dy–Br": 2.79, "Ge–Br": 2.8, "Rb–Br": 3.36}, "neighbours": {"Rb": "6 Br at 3.36 Å [RbBr₆ octahedron]", "Dy": "6 Br at 2.79 Å [DyBr₆ octahedron, angles 83 to 98°]", "Ge": "6 Br at 2.80 Å [GeBr₆ octahedron, angles 83 to 98°]", "Br": "1 Dy at 2.79 Å, 1 Ge at 2.80 Å and 1 Rb at 3.36 Å"}, "lowest_mixture_of_other_formulas": [{"formula": "RbGe2Br5", "space_group": "Ima2", "share_of_atoms": 0.444, "formation_energy_eV_per_atom": -0.959, "structure_is_by_analogy": true}, {"formula": "DyBr3", "space_group": "Cmcm", "share_of_atoms": 0.333, "formation_energy_eV_per_atom": -2.133, "structure_is_by_analogy": true}, {"formula": "Rb2DyBr5", "space_group": "Pnma", "share_of_atoms": 0.222, "formation_energy_eV_per_atom": -2.123, "structure_is_by_analogy": true}], "energy_above_that_mixture_meV_per_atom": 27}, "structure": {"cell": {"a": 7.253, "c": 7.167}, "sites": [["Rb", "1a", 0, 0, 0], ["Dy", "1d", "1/3", "2/3", 0.5], ["Ge", "1f", "2/3", "1/3", 0.5], ["Br", "6l", 0.0009, 0.3764, 0.2744]], "relaxed_in": "r²SCAN+rVV10", "before_relaxation": {"source": "a calculated one from the Alexandria database", "space_group": "P312", "cell": {"a": 7.345, "c": 7.643}, "sites": [["Rb", "1a", 0, 0, 0], ["Dy", "1d", "1/3", "2/3", 0.5], ["Ge", "1f", "2/3", "1/3", 0.5], ["Br", "6l", 0.0021, 0.3744, 0.2882]]}}, "notes_on_the_results": {"notes": ["Through its 6 Br, Dy shares edges with 3 Ge. Through its 6 Br, Ge shares edges with 3 Dy. That count leaves out Rb.", "The formation energy is relative to bcc Rb, hcp Dy (taken without spin, though weak 5d moments would lower that metal by about 20 meV per atom in r²SCAN with 4f frozen), diamond Ge and solid Br₂.", "No moments survive from a start with parallel spins.", "The band gap is direct, at a point near k = (0.67, −0.33, 0.25). Here k is in the reciprocal axes of the conventional cell."], "on_the_method": {"known_error": "On compounds with a large volume per atom in our tests, it missed measured formation enthalpies by 0.06 eV per atom and volumes by 1.7% on average. Its competing phases and elements may have used any of our builds. Put on one zero, their energies agreed within 0.13 meV per atom in nine of ten, but about one magnetic run in fifty ended in another state."}}, "run_times": {"relaxation_and_ground_state": ["The learned potential PET-OMat, first guess at the structure, which DFT may not use (9 atoms): 10 s on 4 vCPUs (AMD EPYC).", "Our DFT code, r²SCAN+rVV10 single point (9 atoms, 48 k-points, spin-polarised): 25 s on 4 vCPUs (Intel Xeon).", "Our DFT code, r²SCAN+rVV10 relaxation (9 atoms, 48 k-points, 8 steps): 27 s on 4 vCPUs (Intel Xeon).", "Our DFT code, r²SCAN+rVV10 relaxation (9 atoms, 150 k-points, 2 steps): 8 s on 16 vCPUs (Intel Xeon).", "Our DFT code, r²SCAN+rVV10 single point with band energies, 3 runs (9 atoms, 4×4×4 k-mesh): from 12 s (bands at 14 k-points) to 18 s (bands at 35 k-points) on 4 vCPUs (Intel Xeon), summing to 46 s.", "Together these used 9.3 vCPU-minutes."]}}